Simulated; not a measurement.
{"formula": "InAsS3", "space_group": "Cmc2_1", "property": "point defect", "of": {"defect": "As vacancy"}, "method": {"name": "HSE06 supercell at one k-point, with the atoms held where r²SCAN+rVV10 left them after a search in PBEsol, and corrected for its size", "program": "VASP 6.6.1, with our DFT code for the band gap and the permittivities, and pydefect 0.10.1 for the correction"}, "notes": ["Charges from +3 to −3 were calculated, in a supercell of 50 atoms whose images lie 9.7 Å apart. There, at one mean-value k-point, away from Γ, VASP relaxed 42 defect structures with PBEsol, and then, with r²SCAN+rVV10, the best at each charge that the defect held. A relaxation stops, often at its first step in the second functional, once it is predicted to gain under 4 meV more in the first or 8 meV in the second, and that gain is counted. One that runs out of steps may have up to 50 meV left. The size correction (after Kumagai and Oba) uses a static permittivity of 8 to 96 by axis.", "VASP then ran HSE06 on six of the defect's structures and on the perfect cell, with the atoms held. Those are the states that were stable in r²SCAN or might become so, and the hybrid hasn't tested any other charge. The valence-band top is the perfect cell's highest level, moved by r²SCAN's step from its k-point to the true top, and the gap of 1.5 eV is HSE06's by our DFT code.", "At a charge of −1 or above, the vacancy's holes can bond the anions around it in many ways. So further starting structures brought those anions together, or moved one towards the empty site. The most promising new structures, if any, were also relaxed in r²SCAN+rVV10, and count where it finds them clearly lower. A still lower one isn't ruled out.", "Only the nearest neighbours are listed, so longer bonds may be left out.", "The remaining notes are on the crystal's structure and ground state.", "The gap in r²SCAN+rVV10 is typically 20 to 30% too narrow, by our tests."], "caution": "Some of these results are doubtful; see the notes after them.", "values": {"host_band_gap_eV": 1.5, "stable_charges": null, "transition_levels": [{"charges": "+1/-1", "above_valence_band_eV": null, "below_conduction_band_eV": null}, {"charges": "-1/-3", "above_valence_band_eV": 0.64, "below_conduction_band_eV": 0.86}]}, "structure": {"cell": {"a": 3.692, "b": 18.704, "c": 6.313}, "sites": [["In", "4a", 0, 0.164, 0], ["As", "4a", 0, 0.3546, 0.001], ["S", "4a", 0, 0.0803, 0.3419], ["S", "4a", 0, 0.2505, 0.6501], ["S", "4a", 0, 0.4137, 0.3225]], "relaxed_in": "r²SCAN+rVV10", "starting_structure": "a calculated one from the Alexandria database"}, "ground_state": {"method": "r²SCAN+rVV10", "program": "our DFT code", "energy_above_hull_meV_per_atom": 40, "magnetic_order": "none"}, "notes_on_the_results": {"notes": ["As the Fermi level rises through the gap, the defect's charge seems to go from +1 to −1, then −3. (+1/−1) isn't settled: at a charge of 0, its hole might trap itself in so polar a crystal, and no distortion that would trap it was calculated. Whatever that state's energy, the charges +1 and −1 cross 0.57 eV above the valence-band top and 0.92 eV below the conduction-band bottom, so the acceptor level is at least that deep. The charge of +1 may not be stable at all, since the state at a charge of 0 may lie lower. (−1/−3) lies 0.64 eV above the valence-band top and 0.86 eV below the conduction-band bottom. It takes more than one electron at once (negative U), and there the charge −2 lies 0.52 eV higher by a hydrogen-like estimate.", "Counting from the valence-band top, the study from r²SCAN+rVV10's energies, in the same gap, has (+1/−3) unsettled at 0.50 eV.", "At a charge of −3, its 3 nearest S (at first 2.31 to 2.43 Å away) move by up to 0.3 Å outwards. At a charge of −1, one S atom nearby moves 1.8 Å towards the site, and then has 1 S at 2.05 Å and 1 As at 2.26 Å. At a charge of +1, one S atom nearby moves 2.3 Å, into the empty site, and then has 2 S at 2.08 Å.", "These further numbers aren't settled. By HSE06's own states, at +1, 0, −1, −2 and −3, (0/−1) lies 0.15 eV inside the valence band.", "The study in r²SCAN has these doubts, which the hybrid hasn't tested. With the Fermi level at the conduction-band bottom, In on As's site and a distant vacancy of In together cost 1.4 eV less, so there this vacancy may turn into such a pair."], "on_the_method": {"known_error": "This sort of defect wasn't checked systematically, but donors' levels deeper than 0.1 eV were 0.3 eV from measured ones on average, and anion vacancies' 0.5 eV."}}, "run_times": {"this_property": ["Our DFT code, r²SCAN single point, 2 runs (10 atoms): 10 s (40 k-points) and 15 s (200 k-points) on 4 vCPUs (AMD EPYC).", "Our DFT code, r²SCAN single point with band energies, 3 runs (10 atoms, 40 k-points): from 10 s (bands at 8 k-points) to 21 s (bands at 63 k-points) on 4 vCPUs (AMD EPYC), summing to 45 s.", "Our DFT code, HSE06 single point with band energies (10 atoms, 100 k-points, bands at 2 k-points): 2.2 min on 16 vCPUs (Intel Xeon).", "Our DFT code, r²SCAN single point with band energies (10 atoms, 135 k-points, bands at 4 k-points): 17 s on 4 vCPUs (Intel Xeon).", "Our DFT code, r²SCAN DFPT Γ-point phonons, permittivity and Born charges with their ground state (10 atoms, 60 k-points, 240-point k-mesh for the density and further k-points of its own for the field's response): 67 s on 16 vCPUs (Intel Xeon).", "pydefect, finite-size charge corrections, 57 runs: 2 to 8 s each on 4 vCPUs, summing to 2.8 min.", "Its runs, timed or not, include those on the perfect crystal, and the semilocal search for the defect's structures."]}}